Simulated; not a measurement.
{"formula": "C8H16Ba2O14", "space_group": "P-1", "property": "refractive index and optical absorption", "method": {"name": "r²SCAN+rVV10 by independent particles, moved to HSE06's gap, without excitons, local fields, phonons or spin–orbit coupling", "program": "dft", "known_error": "In our tests on 54 crystals with direct gaps over 1.2 eV, it missed the refractive index measured below the gap by 3% on average, while Abbe numbers were about a quarter too high, and absorption near the edge was often only half the measured."}, "notes": ["Local fields, which are strong in a molecule or a molecular ion, would lower the index most along its bonds, and can halve the birefringence, though they hardly changed a carbonate's.", "The onsets share the error of HSE06's gap. In our tests on 19 crystals other than halides to which it gave over 6 eV, HSE06 missed the measured gap, mostly an edge of absorption, by 0.65 eV on average, and was usually too narrow.", "Coordinates of k are in the reciprocal axes of the conventional cell.", "The remaining notes are on the crystal's structure and ground state.", "The gap in r²SCAN+rVV10 is typically 20 to 30% too narrow, by our tests."], "structure": {"cell": {"a": 6.256, "b": 7.873, "c": 8.888, "alpha": 104.29, "beta": 103.46, "gamma": 106.18}, "sites": [["Ba", "2i", 0.1492, 0.2654, 0.4223], ["H", "2i", 0.1867, 0.7239, 0.9758], ["H", "2i", 0.1842, 0.145, 0.8334], ["H", "2i", 0.2215, 0.3791, 0.0557], ["H", "2i", 0.2353, 0.0638, 0.9746], ["H", "2i", 0.2734, 0.8965, 0.4221], ["H", "2i", 0.3704, 0.0398, 0.6004], ["H", "2i", 0.3884, 0.0173, 0.2026], ["H", "2i", 0.4497, 0.7764, 0.7615], ["C", "2i", 0.1107, 0.5715, 0.9376], ["C", "2i", 0.1605, 0.4967, 0.081], ["C", "2i", 0.1678, 0.4879, 0.7864], ["C", "2i", 0.3185, 0.6394, 0.2459], ["O", "2i", 0.1648, 0.027, 0.856], ["O", "2i", 0.1736, 0.5782, 0.6853], ["O", "2i", 0.1979, 0.334, 0.7606], ["O", "2i", 0.2232, 0.9589, 0.51], ["O", "2i", 0.3718, 0.8117, 0.2611], ["O", "2i", 0.3857, 0.1403, 0.2016], ["O", "2i", 0.3797, 0.5809, 0.3624]], "relaxed_in": "r²SCAN+rVV10", "starting_structure": "a measured one from the Crystallography Open Database"}, "values": {"refractive_index_at_long_wavelengths": 1.6, "electronic_permittivity": 2.56, "refractive_index_at_589_nm": 1.61, "refractive_index_at_589_nm_by_polarisation": {"at 10° from a": 1.55, "at 41° from c": 1.6, "at 21° from b": 1.68}, "birefringence_at_long_wavelengths": 0.124, "birefringence_at_589_nm": 0.131, "abbe_number": 63, "onset_of_direct_absorption_at_1_per_μm_eV": 6.76, "onset_above_band_gap_eV": 0.43, "onset_of_direct_absorption_at_10_per_μm_eV": 7.18, "direct_absorption_at_589_nm_per_μm": 0, "efficiency_of_an_ideal_solar_cell_0.5_μm_thick_by_direct_absorption_percent": 0.0}, "ground_state": {"method": "r²SCAN+rVV10", "program": "dft", "energy_above_hull_meV_per_atom": 88, "magnetic_order": "none"}, "notes_on_the_results": {"notes": ["Every transition is moved up by 1.35 eV, which makes the least direct gap 6.33 eV, as in HSE06. That is also its band gap.", "The transition across r²SCAN+rVV10's least direct gap, at the zone-boundary point k = (−0.5, 0.5, 0.5), is forbidden or nearly so: its Kane energy 2|p|²/m is under 0.01 eV. The first transition at that point whose mean Kane energy is 1 eV or more lies 1.84 eV higher.", "Direct absorption that is under 1 per μm, but can still matter in a thick piece, begins at the least direct gap of 6.33 eV.", "Some polarisation reaches 1 per μm at 6.53 eV, and at 7.01 eV all of them do, a spread of 0.48 eV. The first polarisation lies at 38° from b and the last at 50° from b, 78° apart. In between, the strongest absorption falls back to 0.34 per μm, at 6.60 eV.", "Up to 13 eV, the mean ε₂, smoothed, has peaks of 1.5 at 7.5 eV, 2.2 at 8.2 eV, 2.2 at 9.4 eV and 2.1 at 10.8 eV."]}, "run_times": {"this_property": ["HSE06 single point with band energies (40 atoms, 18 k-points, bands at 6 k-points): 28 s on 16 vCPUs (AMD EPYC).", "r²SCAN+rVV10 single point with independent-particle optics, 2 runs (40 atoms, 60 k-points): 28 s (1 k-point for the optics, 75 empty bands) and 5.5 min (105 empty bands) on 16 vCPUs (AMD EPYC).", "Together these used 1.7 vCPU-hours."]}}